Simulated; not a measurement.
{"formula": "Hf3Ge", "space_group": "P4_2/n", "property": "relaxed structure and formation energy", "method": {"name": "r²SCAN", "program": "dft", "known_error": "On alloys and other crystals with few anions or none in our tests, it missed measured formation enthalpies by 0.05 eV per atom and volumes by 1.5% on average. Its competing phases and elements may have used one too. Put on one zero, their energies agreed within 0.13 meV per atom in nine of ten, but about one magnetic run in fifty ended in another state."}, "notes": ["A learned potential took the relaxation's first steps, and DFT finished it. No distortion of lower symmetry was looked for, except any that an order of spins or orbitals brings, so the crystal may be unstable against one.", "The values with spin–orbit coupling rest on a further run, with no atom moved. All the others leave it out.", "The hull is built from a list of measured and predicted phases of these elements, in the same method. Most of those were relaxed by a learned potential and then loosely by DFT, which in a few left the potential's cell as it was.", "In our tests the cohesive energies of 22 transition metals missed by 0.4 eV per atom on average, and a compound carries its elements' errors in proportion.", "The states at the Fermi level are averaged over about 0.1 eV.", "A label such as Hf1 counts that element's sites, in the structure's order.", "The formation energy is relative to hcp Hf and diamond Ge."], "values": {"formation_energy_eV_per_atom": -0.519, "energy_above_hull_meV_per_atom": 19, "cohesive_energy_eV_per_atom": 6.26, "band_gap_eV": 0.0, "states_at_fermi_level_per_eV_per_atom": 0.76, "unenhanced_sommerfeld_coefficient_mJ_per_K2_per_mol_of_atoms": 1.79, "density_g_per_cm3": 12.47, "volume_Å3_per_atom": 20.24, "magnetic_order": "none", "formation_energy_with_spin_orbit_eV_per_atom": -0.52, "band_gap_with_spin_orbit_eV": 0.0, "states_at_fermi_level_with_spin_orbit_per_eV_per_atom": 0.77, "dimensions_of_bonding": 3, "is_polar": false, "nearest_neighbours_Å": {"Hf–Ge": 2.75}, "neighbours": {"Hf1": "3 Ge (1 at 2.75, 1 at 2.85 and 1 at 2.90 Å) and 10 Hf at 3.06 to 3.48 Å", "Hf2": "4 Ge at 2.76 to 2.84 Å and 10 Hf at 3.09 to 3.74 Å", "Hf3": "2 Ge at 2.77 and 2.84 Å and 12 Hf at 2.96 to 3.48 Å", "Ge": "9 Hf at 2.75 to 2.90 Å"}, "shortest_distances_of_other_pairs_Å": {"Ge–Ge": 3.96}, "lowest_mixture_of_other_formulas": [{"formula": "Hf2Ge", "space_group": "I4/mcm", "share_of_atoms": 0.75, "formation_energy_eV_per_atom": -0.718, "structure_is_from": "the Materials Project"}, {"formula": "Hf", "share_of_atoms": 0.25}], "energy_above_that_mixture_meV_per_atom": 19}, "measured": ["Measured: band gap 0 eV (metallic, no gap)."], "structure": {"origin_choice": 2, "cell": {"a": 10.936, "c": 5.417}, "sites": [["Hf", "8g", 0.034, 0.5686, 0.2446], ["Hf", "8g", 0.1096, 0.2224, 0.0284], ["Hf", "8g", 0.1428, 0.6677, 0.7242], ["Ge", "8g", 0.0463, 0.2087, 0.5359]], "relaxed_in": "r²SCAN", "before_relaxation": {"source": "a calculated one from the Materials Project", "space_group": "P4_2/n", "origin_choice": 2, "cell": {"a": 10.917, "c": 5.406}, "sites": [["Hf", "8g", 0.0337, 0.568, 0.245], ["Hf", "8g", 0.1095, 0.2229, 0.0283], ["Hf", "8g", 0.1432, 0.6675, 0.724], ["Ge", "8g", 0.046, 0.2091, 0.5356]]}}, "notes_on_the_results": {"notes": ["Another structure of this formula, one built by analogy with a form of Ti₃Ge, in space group I-4, lies 4 meV per atom above the crystal, which counts as a tie, and has nearly the same volume.", "The relaxed crystal is itself among the listed phases, one from the Materials Project, and the Materials Project or the COD lists a sample in its space group.", "No lower state came from starting with parallel or opposed spins."]}, "run_times": {"relaxation_and_ground_state": ["The learned potential PET-MAD, first guess at the structure, which DFT may not use (32 atoms): 13 s on 4 vCPUs (Intel Xeon).", "r²SCAN single point, 11 runs: from 46 s (32 atoms, 64 k-points, light settings) to 6.5 min (32 atoms, 72 k-points, spin-polarised, light settings) on 4 vCPUs, summing to 35 min.", "r²SCAN single point, 4 runs (32 atoms): from 4 s (160 k-points) to 4 s (72 k-points, spin-polarised, light settings) on one H100 GPU, summing to 15 s.", "r²SCAN single point, 2 runs (32 atoms, 72 k-points, spin-polarised, light settings): 41 s to 2.1 min each on 16 vCPUs (AMD EPYC).", "r²SCAN relaxation (32 atoms, 72 k-points, 6 steps): 2.4 min on 4 vCPUs (Intel Xeon 6975P-C).", "r²SCAN single point with band energies (32 atoms, 72 k-points, bands at 69 k-points): 1.9 min on 16 vCPUs (AMD EPYC).", "r²SCAN single point with density of states (32 atoms, 32 k-points, 256-point k-mesh for the density of states): 24 s on 16 vCPUs (AMD EPYC 9R45).", "r²SCAN+SOC single point with density of states (32 atoms, 32 k-points, 256-point k-mesh for the density of states): 6.4 min on 16 vCPUs (AMD EPYC).", "Together these used 5.6 vCPU-hours and 15 s of an H100."]}}